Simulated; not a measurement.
{"subject": "Segregation of Ag in place of Co to the coincidence interface of Si-terminated CoSi2(111) with β-Si3N4(0001)", "series": ["Guests in place of Co at the coincidence interface of Si-terminated CoSi2(111) with β-Si3N4(0001), in which the guest changes", "Ag in place of Co at the interfaces of CoSi2 (fluorite), in which the other material or the faces that meet changes"], "method": "Plane-wave PAW r²SCAN, at a cutoff of 510 eV, with no spin–orbit coupling, zero-point energy or entropy. The periodic cell has 116 sites and one guest for every 0.49 nm² of the interface, 7.5 Å from its images. Its size is fixed, and its second interface, whose atoms are held, is 15.3 Å away across the CoSi2. The learned potential PET-MAD proposed forms at the interface from 24 starts. r²SCAN relaxed 2 of those forms, mostly the likeliest to be lowest. The perfect crystal, in a cell of 96 sites, was searched likewise. Throughout, the perfect crystal included, the guest replaces one Co atom. It may prefer another sort of site, which isn't compared here. A guest beside a vacancy wasn't tried, and a large one may lie lower there. Nor was it tried on the sites of the Si3N4 or inside that, where it may lie lower. Relaxations ran to 0.015 eV/Å, looser than the program's default, on 6 k-points with a Gaussian smearing of 0.25 eV. Each energy is a single point on 42 k-points, at a smearing of 0.15 eV, with a search for lower electronic states, extrapolated to no smearing. In those the program solves a few k-points and interpolates to the rest, which isn't its default, and the search's trials take a coarser mesh. The other cells' meshes are about as dense. The other methods are such single points on r²SCAN's lowest structures, scaled to their own volume of CoSi2: PBEsol (480 eV, lengths × 0.9993) and RPBE (480 eV, lengths × 1.0144). Neighbours are an element's atoms up to 1.25 times as far as its nearest. A segregation energy is a form's energy less that of the guest's lowest form in the perfect crystal, so a negative one means that the interface binds it. Whether the guest would dissolve or precipitate isn't tested.", "known_errors": "In our tests on 6 cases at interfaces, twice the area moved the lowest segregation energy by 0.04 eV on average (8% of the mean size, and at most 0.11 eV), and the change in the work of separation by 0.07 eV on average (8% of the mean size, and at most 0.18 eV). Harder searches on other potentials found a form over 0.05 eV lower, in the bulk or at the interface, in none of 20 random cases, and on the faces in 4 of 20. None of those tests had a compound wire or SiO2. ", "lab_check": "Too few measurements could be compared to pass or fail our segregation energies at interfaces. Against the only one, a loosely measured enthalpy at Al's interface with Al₂O₃, r²SCAN bound the guest too weakly, by 57% of the measured size.", "clean_interface": {"method": "r²SCAN", "surface_cells_of_wire_and_partner": [4, 1], "angle_between_their_shortest_lattice_vectors_deg": 0.0, "wire_strain_percent": 0, "partner_principal_strains_percent": [-1.2, -1.2], "wire_thickness_A": 15.3, "partner_thickness_A": 11.9, "wire_atoms_in_a_full_layer": 12, "wire_atoms_added_at_the_interface": 0, "wires_outer_layers": [{"atoms": 12, "spacing_from_the_partners_first_layer_A": 2.38}], "pairs_across_the_interface": {"Co-N": {"shortest_A": 2.93}, "Co-Si": {"shortest_A": 2.3, "within_2.84_A": {"pairs_per_nm2": 6.1, "mean_A": 2.3}}, "Si-N": {"shortest_A": 1.77, "within_2.18_A": {"pairs_per_nm2": 8.2, "mean_A": 1.8}}, "Si-Si": {"shortest_A": 2.6, "within_2.66_A": {"pairs_per_nm2": 6.1, "mean_A": 2.6}}}, "a_layer_of_the_wire": "It has 3 planes, over which its values are means. The outermost plane is 1.64 Å from the partner's first layer.", "work_of_separation_J_m2": 3.08, "work_of_parting_one_layer_within_the_wire_J_m2": 3.13, "found_by": "learned potentials' searches over translations and the number of the wire's formula units, with the lowest forms relaxed in r²SCAN. The orientation and termination were chosen, and the interface was kept sharp."}, "doubts": ["Some of these results are doubtful; see the notes after them."], "in_the_perfect_crystal": [{"form": "in place of Co", "r²SCAN": {"site_without_the_guest": {"neighbours": "8 Si at a mean 2.30 Å", "Voronoi_volume_A3": 10.6}, "guest_to_neighbours_A": {"Si": [2.5, 2.5, 2.5, 2.5, 2.5, 2.5, 2.5, 2.5]}, "guest_Voronoi_volume_A3": 13.5, "largest_move_of_the_host_A": 0.2, "guest_Bader_charge_e": -0.97}}], "at_the_interface": [{"form": "in place of Co, 1.7 Å from the plane (the roomiest site)", "such_places_per_nm2": 2.04, "r²SCAN": {"site_without_the_guest": {"neighbours": "7 Si at a mean 2.32 Å", "Voronoi_volume_A3": 12.5}, "guest_to_neighbours_A": {"Si": [2.49, 2.49, 2.49, 2.5, 2.5, 2.5, 2.66], "N": [3.32, 3.33, 3.33, 3.71], "Co": [3.43, 3.43, 3.43, 3.86, 3.86, 3.87, 4.09, 4.09, 4.09]}, "guest_Voronoi_volume_A3": 15.7, "largest_move_of_the_host_A": 0.24, "guest_Bader_charge_e": -0.52, "segregation_energy_eV": -0.95}}, {"form": "in place of Co, 1.5 Å from the plane (the tightest site)", "such_places_per_nm2": 6.13, "r²SCAN": {"site_without_the_guest": {"neighbours": "8 Si at a mean 2.31 Å and 2 N at a mean 3.04 Å", "Voronoi_volume_A3": 10.7}, "guest_to_neighbours_A": {"Si": [2.42, 2.45, 2.46, 2.48, 2.49, 2.54, 2.67, 2.75], "N": [2.96, 3.21]}, "guest_Voronoi_volume_A3": 14.2, "largest_move_of_the_host_A": 0.36, "guest_Bader_charge_e": -0.79, "segregation_energy_eV": 0.01}}], "lowest_form": {"segregation_energy_eV": {"r²SCAN": -0.95, "PBEsol": -0.87, "RPBE": -0.9}, "agreement": "The methods agree on the sign. In r²SCAN, PBEsol and RPBE the interface binds the guest. They span 0.08 eV, or 8% of the largest."}, "cohesion": {"method": "The cell is parted between its two materials by 13 Å of vacuum, with a dipole correction, and relaxed. The change in the work of separation is the guest's energy on the faces less that in its lowest form at the interface (Rice and Wang's measure), so a positive one strengthens it and a negative one embrittles it. This is ideal brittle parting, with no plasticity, and it matters only as far as the guest gathers there. r²SCAN relaxed 1 of the potential's forms on the faces. The two materials stay joined at the cell's second interface.", "lab_check": "This sort missed its lab check, of the sign of a guest's effect on adhesion. With the guest in the lowest form that counted on either face, r²SCAN (in some cases r²SCAN+rVV10) had the right sign in 12 of 13 cases where it lowers a measured adhesion, and in 6 of 11 where it raises one (3 of 11 before we found values on oxides' faces unsound, and stopped counting them). With the guest kept on the wire's face those were 9 of 13 and 9 of 11. Most of the measurements are loose, and a bare face can be far more reactive than a real one.", "doubts": ["Some of these results are doubtful; see the notes after them."], "with_the_guest_on_the_face_of_the_wire": {"form": "in place of Co, in the outermost plane of the face of CoSi2", "r²SCAN": {"site_without_the_guest": {"neighbours": "7 Si at a mean 2.29 Å"}, "guest_off_that_site_A": 0.59, "guest_to_neighbours_A": {"Si": [2.46, 2.47, 2.47, 2.63, 2.63, 2.63, 2.92]}, "largest_move_of_the_host_A": 0.35, "guest_Bader_charge_e": -0.5, "change_in_work_function_eV": -0.28, "segregation_energy_eV": -1.44}, "change_in_work_of_separation_eV_per_guest": {"r²SCAN": -0.49, "PBEsol": -0.52, "RPBE": -0.47}, "at_this_coverage": {"r²SCAN": {"J_m2": -0.16, "percent_of_the_clean_work": -5.2}}, "agreement": "The methods agree on the sign. In r²SCAN, PBEsol and RPBE it lowers the work of this parting, which may not be the easiest. They span 0.05 eV, or 10% of the largest."}, "with_the_guest_on_the_face_of_the_other_material": "No form there counted, so there's no value, though that parting may be the easier one.", "notes_on_the_results": {"doubts": ["So its faces are metastable, and the value of a guest that disturbs them is unsure by up to about 0.8 eV."]}}, "structure": {"about": "The lowest form at the interface, relaxed in r²SCAN, in Å, from the guest outwards. The interface is normal to z.", "cell": [[7.517, 0.0, 0.0], [-3.759, 6.51, 0.0], [3.759, -2.17, 27.273]], "atoms": "Ag 0.00 0.00 0.00; Si -1.85 1.34 -0.97; Si 2.10 0.93 -0.97; Si -0.24 -2.28 -0.97; Si -0.28 2.39 0.69; Si 2.21 -0.96 0.69; Si -1.93 -1.44 0.69; Si 0.00 -0.01 -2.66; N 2.37 -0.29 2.32; N -0.93 2.20 2.32; N -1.43 -1.91 2.32; Co 1.70 2.98 -0.07; Co -3.43 -0.02 -0.07; Co 1.73 -2.96 -0.07; N 0.00 0.00 3.71; Co 1.92 1.00 -3.19; Co -1.84 1.15 -3.19; Co -0.09 -2.18 -3.20; Si 1.55 -0.70 3.74; Si -0.17 1.69 3.74; Si -1.38 -0.99 3.74; Si 2.11 2.90 2.19; Si 1.46 -3.28 2.19; Si -3.57 0.37 2.19; Si -3.76 2.17 0.34; Si -3.66 -0.03 -2.46; Si 3.76 -2.17 -0.95; Si -1.91 3.35 -2.46; Si 0.04 2.18 -4.03; Si 1.86 -1.14 -4.03; Si -1.92 -1.06 -4.03; N 1.40 2.39 3.70; N 1.37 -2.40 3.70; N -2.77 0.01 3.70; N -3.76 2.17 2.20; Co 3.76 -2.18 -3.24; N 2.39 -0.24 5.18; N -0.99 2.19 5.18; N -1.40 -1.95 5.18; Si -3.76 2.16 -3.99; Si 1.88 1.07 -5.52; Si -1.88 1.09 -5.52; Si -0.02 -2.18 -5.52; Si 1.37 -3.32 5.16; Si 3.95 0.47 5.16; N 0.00 0.00 6.63; Co 0.00 2.16 -6.30; Co 1.87 -1.10 -6.31; Co -1.88 -1.08 -6.30; N -3.76 2.17 5.14; Si -0.20 1.70 6.64; Si 1.57 -0.68 6.64; Si -1.37 -1.03 6.64; Si -5.72 3.17 -2.46; Si 3.75 -2.18 -5.54; Si 0.00 -0.01 -7.07; N 1.37 2.40 6.62; N 1.40 -2.39 6.62; N -2.77 -0.02 6.62; Co -3.76 2.16 -6.28; Si -1.89 3.25 -7.06; Si -3.76 0.00 -7.06; N 2.39 -0.23 8.10; N -0.99 2.18 8.10; N -1.40 -1.95 8.10; Si 5.95 -3.66 5.16; Si 1.37 -3.32 8.08; Si -0.03 2.17 -8.59; Si -1.87 -1.11 -8.59; Si 1.89 -1.06 -8.59; Si 3.96 0.47 8.08; N -3.76 2.17 8.07; Co 0.00 0.00 -9.38; N 0.00 0.00 9.57; Si -5.64 3.25 -7.06; Si -3.76 2.17 -8.59; Si 1.56 -0.69 9.56; Si -0.19 1.70 9.56; Si -1.38 -1.01 9.56; N 1.37 2.41 9.54; N 1.40 -2.40 9.54; N -2.78 -0.02 9.54; Co -3.71 0.01 -9.37; Co -1.92 3.29 -9.37; Si -1.84 1.12 -10.13; Si 1.89 1.03 -10.13; Si -0.06 -2.16 -10.13; Si 5.94 -3.66 8.08; Si 3.75 -2.18 -10.04; N 2.36 -0.24 11.02; N -0.97 2.16 11.02; N -1.39 -1.93 11.02; Co -5.66 3.21 -9.37; Si 1.39 -3.36 10.98; Si 3.91 0.48 10.98; Si 0.00 0.00 -11.72; N -3.76 2.17 10.98; Si -3.59 0.00 -11.62; Si -1.97 3.40 -11.62; N 0.00 0.00 12.54; Co 1.99 0.84 -12.47; Co -1.73 1.31 -12.47; Co -0.27 -2.15 -12.47; Si 1.65 -0.77 12.54; Si -0.16 1.81 12.54; Si -1.49 -1.05 12.54; N 1.41 -2.46 12.42; Si 5.97 -3.63 10.98; Co 3.76 -2.17 -12.30; N 4.68 0.00 12.42; Si -5.72 3.10 -11.62; Si 0.20 2.17 -13.23; Si 1.78 -1.26 -13.23; Si -1.98 -0.92 -13.23; Si -3.76 2.17 -12.87; N 5.18 -4.06 12.42"}, "notes_on_the_results": {"doubts": ["This cell is only 7.5 Å wide, so its energies depend on the coverage. "]}, "run_times": ["relaxations with the learned potential PET-MAD, which propose the guest's sites, 3 runs (96 to 116 atoms): 60 to 223 s each on 16 vCPUs (AMD EPYC, Intel Xeon).", "r²SCAN relaxation, 9 runs (96 to 116 atoms): 70 to 329 s each on 8 vCPUs (AMD EPYC, AMD EPYC 9755, Intel Xeon).", "r²SCAN single point, with a search for lower electronic states, in the DFT code, 5 runs (96 to 116 atoms): 477 to 1,932 s each on 8 vCPUs (AMD EPYC, Intel Xeon).", "PBEsol stresses of the perfect crystal, for its lattice, in the DFT code (3 atoms): 6 s on 16 vCPUs (AMD EPYC).", "PBEsol single point, with a search for lower electronic states, in the DFT code, 4 runs (96 to 116 atoms): 198 to 503 s each on 8 vCPUs (AMD EPYC, AMD EPYC 9755, Intel Xeon).", "RPBE stresses of the perfect crystal, for its lattice, in the DFT code (3 atoms): 6 s on 16 vCPUs (AMD EPYC).", "RPBE single point, with a search for lower electronic states, in the DFT code, 4 runs (96 to 116 atoms): 225 to 609 s each on 8 vCPUs (AMD EPYC, AMD EPYC 9755, Intel Xeon).", "r²SCAN single point, with a search for lower electronic states, in the DFT code (116 atoms): 40 s on one H200.", "r²SCAN single point, with a search for lower electronic states, in the DFT code (116 atoms): 35 s on one H100.", "PBEsol single point, with a search for lower electronic states, in the DFT code (116 atoms): 23 s on one H100.", "PBEsol single point, with a search for lower electronic states, in the DFT code (116 atoms): 23 s on one H200.", "RPBE single point, with a search for lower electronic states, in the DFT code (116 atoms): 23 s on one H100.", "RPBE single point, with a search for lower electronic states, in the DFT code (116 atoms): 22 s on one H200."]}